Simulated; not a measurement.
{"formula": "BaCa6O(PO4)4", "space_group": "R-3m", "property": "phonon spectrum", "method": {"name": "harmonic phonons by finite displacements in r²SCAN", "program": "Our DFT code for the forces and phonopy 4.13 for the interpolation, with our own scripts for the force constants and sums", "known_error": "In our tests of r²SCAN, 11 of 136 crystals with a measured structure had an imaginary mode, and in 7 crystals whose lowest mode was at 20i to 73i cm⁻¹, VASP's lay within 9 cm⁻¹ of it."}, "notes": ["The force constants are from frozen waves at 4 distinct wavevectors, on a superlattice that is at least 14 Å across.", "The LO–TO splitting is from Born charges and ε∞ found by perturbation theory in our DFT code with r²SCAN.", "The optical frequencies at Γ are without the shift of the longitudinal modes.", "The zone's boundary is listed only where a wave doubles the cell.", "The dispersion's lines are in the reciprocal axes of the conventional cell, and run from Γ up to the wave that doubles the primitive cell. A point with * is interpolated, which is least sure for the lowest branches, and can make a real mode imaginary. At ζ = 0 the longitudinal modes have their shift for that direction.", "A negative frequency is an imaginary one.", "Wavevectors q are in the reciprocal axes of the conventional cell.", "The remaining notes are on the crystal's structure and ground state.", "A measured crystal that otherwise matches it is reported with a distortion to a lower symmetry, which the calculated one lacks.", "The gap in r²SCAN is typically 20 to 30% too narrow, by our tests."], "caution": "Some of these results are doubtful; see the notes after them.", "structure": {"cell": {"a": 7.094, "c": 25.054}, "sites": [["Ba", "3a", 0, 0, 0], ["Ca", "18h", 0.1553, 0.8447, 0.4361], ["P", "6c", 0, 0, 0.1334], ["P", "6c", 0, 0, 0.317], ["O", "3b", 0, 0, 0.5], ["O", "6c", 0, 0, 0.1951], ["O", "6c", 0, 0, 0.3792], ["O", "18h", 0.1174, 0.8826, 0.7048], ["O", "18h", 0.1187, 0.8813, 0.1146]], "relaxed_in": "r²SCAN", "starting_structure": "a measured one from the Crystallography Open Database"}, "values": {"has_imaginary_modes": true, "most_imaginary_frequency_cm-1": -46, "most_imaginary_at": "q = (0, 1/2, 1)", "highest_frequency_cm-1": 1137, "optical_frequencies_at_gamma_cm-1": [68, 68, 75, 75, 95, 95, 97, 116, 116, 116, 123, 146, 155, 156, 156, 172, 178, 178, 180, 180, 184, 194, 194, 212, 217, 217, 225, 229, 229, 257, 257, 263, 263, 265, 271, 272, 283, 283, 291, 291, 292, 327, 327, 328, 354, 418, 418, 433, 433, 436, 436, 470, 470, 550, 550, 555, 562, 578, 578, 581, 581, 587, 597, 603, 603, 931, 934, 977, 978, 1006, 1011, 1032, 1032, 1032, 1032, 1039, 1073, 1073, 1077, 1077, 1092], "highest_longitudinal_frequency_at_gamma_cm-1": 1137, "frequencies_at_zone_boundary_cm-1": {"q = (0, 1/2, 1)": [-46, 73, 76, 77, 83, 87, 94, 100, 110, 111, 113, 132, 138, 146, 150, 158, 160, 163, 185, 187, 190, 192, 197, 197, 200, 204, 217, 222, 222, 225, 226, 230, 240, 240, 256, 256, 260, 262, 271, 273, 279, 282, 285, 302, 323, 342, 344, 364, 426, 428, 434, 437, 444, 451, 457, 459, 549, 558, 559, 564, 574, 580, 580, 587, 590, 601, 601, 603, 933, 933, 978, 978, 1010, 1011, 1024, 1026, 1037, 1042, 1044, 1071, 1085, 1088, 1093, 1133], "q = (1/2, 0, 1/2)": [49, 69, 73, 86, 88, 91, 92, 105, 115, 122, 128, 129, 136, 143, 149, 152, 156, 166, 168, 174, 174, 188, 190, 198, 203, 204, 213, 215, 221, 225, 236, 239, 239, 241, 246, 248, 260, 262, 272, 276, 283, 287, 291, 301, 330, 337, 347, 378, 424, 425, 432, 436, 447, 451, 452, 459, 549, 555, 561, 564, 571, 578, 582, 590, 590, 603, 603, 603, 932, 933, 978, 979, 1007, 1009, 1024, 1024, 1037, 1041, 1059, 1075, 1080, 1081, 1096, 1130], "q = (0, 0, 3/2)": [50, 50, 63, 63, 76, 76, 76, 76, 91, 116, 122, 122, 122, 123, 132, 155, 157, 157, 165, 173, 173, 182, 182, 184, 195, 195, 208, 213, 213, 235, 235, 243, 250, 250, 262, 262, 272, 272, 283, 283, 291, 295, 295, 327, 328, 328, 342, 379, 416, 416, 435, 435, 444, 444, 463, 463, 550, 550, 562, 564, 579, 579, 581, 581, 595, 600, 602, 602, 934, 934, 977, 978, 1010, 1032, 1032, 1032, 1032, 1038, 1075, 1075, 1076, 1076, 1084, 1103]}, "dispersion_cm-1": {"(ζ, 0, 0)": {"ζ = 0": [0, 0, 0, 68, 68, 75, 83, 95, 96, 97, 116, 116, 116, 123, 146, 155, 156, 156, 172, 178, 178, 180, 184, 194, 194, 212, 212, 217, 217, 225, 229, 230, 257, 257, 263, 264, 265, 271, 272, 283, 291, 291, 292, 306, 327, 328, 354, 385, 418, 418, 433, 434, 436, 436, 470, 473, 550, 555, 560, 562, 578, 578, 581, 587, 597, 600, 603, 603, 931, 934, 977, 978, 1006, 1011, 1032, 1032, 1033, 1039, 1056, 1073, 1073, 1077, 1092, 1137], "ζ = 3/4*": [46, 47, 68, 69, 78, 83, 91, 94, 109, 117, 122, 124, 128, 138, 138, 147, 156, 170, 171, 175, 181, 182, 190, 192, 193, 204, 205, 213, 214, 230, 231, 244, 245, 248, 259, 261, 265, 273, 274, 281, 286, 290, 291, 299, 330, 333, 354, 370, 420, 424, 436, 436, 442, 444, 459, 464, 549, 553, 557, 563, 577, 579, 582, 587, 594, 600, 602, 602, 933, 934, 978, 979, 1009, 1019, 1026, 1032, 1036, 1042, 1051, 1074, 1077, 1080, 1099, 1122], "ζ = 3/2": [-46, 73, 76, 77, 83, 87, 94, 100, 110, 111, 113, 132, 138, 146, 150, 158, 160, 163, 185, 187, 190, 192, 197, 197, 200, 204, 217, 222, 222, 225, 226, 230, 240, 240, 256, 256, 260, 262, 271, 273, 279, 282, 285, 302, 323, 342, 344, 364, 426, 428, 434, 437, 444, 451, 457, 459, 549, 558, 559, 564, 574, 580, 580, 587, 590, 601, 601, 603, 933, 933, 978, 978, 1010, 1011, 1024, 1026, 1037, 1042, 1044, 1071, 1085, 1088, 1093, 1133]}, "(ζ, ζ, 0)": {"ζ = 0": [0, 0, 0, 68, 68, 75, 83, 95, 96, 97, 116, 116, 116, 123, 146, 155, 156, 156, 172, 178, 178, 180, 184, 194, 194, 212, 212, 217, 217, 225, 229, 230, 257, 257, 263, 264, 265, 271, 272, 283, 291, 291, 292, 306, 327, 328, 354, 385, 418, 418, 433, 434, 436, 436, 470, 473, 550, 555, 560, 562, 578, 578, 581, 587, 597, 600, 603, 603, 931, 934, 977, 978, 1006, 1011, 1032, 1032, 1033, 1039, 1056, 1073, 1073, 1077, 1092, 1137], "ζ = 1/3*": [39, 70, 75, 78, 80, 86, 95, 111, 112, 123, 135, 137, 141, 149, 151, 157, 158, 164, 171, 172, 185, 186, 190, 199, 202, 205, 213, 221, 226, 228, 233, 236, 236, 242, 243, 251, 261, 262, 266, 273, 278, 283, 290, 292, 324, 344, 358, 365, 426, 430, 433, 433, 451, 451, 451, 454, 546, 557, 560, 568, 571, 575, 579, 590, 590, 599, 605, 606, 932, 932, 978, 979, 1008, 1009, 1021, 1032, 1032, 1042, 1049, 1084, 1084, 1086, 1088, 1129], "ζ = 1/2": [-46, 73, 76, 77, 83, 87, 94, 100, 110, 111, 113, 132, 138, 146, 150, 158, 160, 163, 185, 187, 190, 192, 197, 197, 200, 204, 217, 222, 222, 225, 226, 230, 240, 240, 256, 256, 260, 262, 271, 273, 279, 282, 285, 302, 323, 342, 344, 364, 426, 428, 434, 437, 444, 451, 457, 459, 549, 558, 559, 564, 574, 580, 580, 587, 590, 601, 601, 603, 933, 933, 978, 978, 1010, 1011, 1024, 1026, 1037, 1042, 1044, 1071, 1085, 1088, 1093, 1133]}, "(0, 0, ζ)": {"ζ = 0": [0, 0, 0, 68, 68, 75, 75, 95, 95, 106, 116, 116, 116, 123, 146, 155, 156, 156, 178, 178, 180, 180, 184, 194, 194, 198, 212, 217, 217, 229, 229, 257, 257, 263, 263, 265, 271, 272, 283, 283, 288, 291, 291, 306, 327, 327, 328, 394, 418, 418, 433, 433, 436, 436, 470, 470, 550, 550, 560, 562, 578, 578, 581, 581, 597, 599, 603, 603, 934, 934, 977, 978, 1011, 1032, 1032, 1033, 1033, 1039, 1073, 1073, 1077, 1077, 1082, 1103], "ζ = 3/4*": [36, 36, 56, 56, 64, 80, 80, 88, 88, 106, 116, 122, 122, 122, 145, 154, 154, 155, 177, 177, 180, 181, 181, 184, 195, 195, 212, 212, 216, 235, 235, 250, 252, 252, 263, 263, 271, 272, 283, 283, 291, 293, 293, 316, 328, 328, 336, 387, 417, 417, 435, 435, 438, 438, 467, 467, 550, 550, 561, 563, 579, 579, 581, 581, 596, 600, 602, 602, 934, 934, 977, 978, 1011, 1032, 1032, 1032, 1032, 1039, 1074, 1074, 1077, 1077, 1083, 1103], "ζ = 3/2": [50, 50, 63, 63, 76, 76, 76, 76, 91, 116, 122, 122, 122, 123, 132, 155, 157, 157, 165, 173, 173, 182, 182, 184, 195, 195, 208, 213, 213, 235, 235, 243, 250, 250, 262, 262, 272, 272, 283, 283, 291, 295, 295, 327, 328, 328, 342, 379, 416, 416, 435, 435, 444, 444, 463, 463, 550, 550, 562, 564, 579, 579, 581, 581, 595, 600, 602, 602, 934, 934, 977, 978, 1010, 1032, 1032, 1032, 1032, 1038, 1075, 1075, 1076, 1076, 1084, 1103]}}, "density_of_states": {"bin_width_cm-1": 100, "percent_of_modes": [9, 20, 22, 5, 10, 11, 3, 0, 0, 5, 13, 1], "percent_imaginary": 0.2}, "mean_frequency_cm-1": null, "zero_point_energy_meV_per_atom": null, "vibrational_entropy_J_per_K_mol_atoms": null, "isochoric_heat_capacity_J_per_K_mol_atoms": null}, "ground_state": {"method": "r²SCAN", "program": "our DFT code", "energy_above_hull_meV_per_atom": 0, "magnetic_order": "none"}, "notes_on_the_results": {"notes": ["There are imaginary modes at 1 of the 4 wavevectors that were calculated. The lowest calculated mode is 46i cm⁻¹ at q = (0, 1/2, 1). It has 73% of its kinetic energy on O and 25% on Ca. O moves furthest. So the crystal would distort at 0 K, unless zero-point motion prevents it. Heat can make such a structure stable, which harmonic phonons can't show.", "The sums over the modes don't count as values, since they need every mode to be real. With every imaginary mode, which is 0.2% of all, taken as a real one of the same size, the sums over the zone give a mean frequency of 433 cm⁻¹, a zero-point energy of 80.6 meV per atom, and at 298 K an entropy of 19.3 and a heat capacity of 17.5 J/(K·mol of atoms). The lowest gap in the spectrum runs from 394 to 416 cm⁻¹.", "The remaining notes are on the crystal's structure and ground state.", "The crystal's relaxation began in space group C2/m with 28 atoms in the primitive cell, and ended within 0.03 Å of the higher symmetry of space group R-3m."]}, "run_times": {"this_property": ["Our DFT code, r²SCAN single point (28 atoms, 32 k-points): 23 s on 4 vCPUs (Intel Xeon).", "Our DFT code, r²SCAN single point, 88 runs: from 8 s (28 atoms, 32 k-points) to 27 s (56 atoms, 16 k-points) on 16 vCPUs (AMD EPYC), summing to 26 min.", "Our DFT code, r²SCAN DFPT permittivity and Born charges with their ground state (28 atoms, 30 k-points, further k-points of its own for the field's response): 22 s on 16 vCPUs (AMD EPYC).", "phonopy, phonon spectrum and thermal properties from given force constants (28 atoms): 20 s on 4 vCPUs (Intel Xeon).", "phonopy, phonon density of states from given force constants (28 atoms): 7 s on 4 vCPUs (Intel Xeon).", "phonopy, phonon dispersion from given force constants (28 atoms): 2 s on 4 vCPUs (Intel Xeon).", "Together these used 7.1 vCPU-hours."]}}